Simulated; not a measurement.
{"formula": "NaBiO3", "space_group": "R-3", "property": "relaxed structure and ground state", "method": {"name": "revPBE", "program": "dft", "in_general": "The crystal is relaxed with density functional theory in a plane-wave PAW code, using revPBE, a GGA functional, with spin. DFT starts from a learned potential's guess (PET-MAD or PET-OMat) where that lies near the starting structure, and from the starting structure too where the guess goes far. A few collinear magnetic orders are tried wherever a moment survives, and the relaxation keeps the starting symmetry unless such an order lowers it. All this is at 0 K, for perfectly ordered crystals, without zero-point energy, spin–orbit coupling, a Hubbard U or long-range dispersion forces."}, "structure": {"cell": {"a": 5.712, "c": 16.708}, "sites": [["Na", "6c", 0, 0, 0.1361], ["Bi", "6c", 0, 0, 0.3414], ["O", "18f", 0.0145, 0.3888, 0.9272]], "relaxed_in": "revPBE", "starting_structure": "a measured one from the Crystallography Open Database", "before_relaxation": {"space_group": "R-3", "cell": {"a": 5.567, "c": 15.989}, "sites": [["Na", "6c", 0, 0, 0.1446], ["Bi", "6c", 0, 0, 0.3428], ["O", "18f", 0.0174, 0.3888, 0.9256]]}}, "values": {"volume_Å3_per_atom": 15.74, "density_g_per_cm3": 5.91, "formation_energy_eV_per_atom": -1.036, "band_gap_eV": 1.14, "least_direct_gap_eV": 1.25, "magnetic_order": "none"}, "measured": ["Measured at an unlisted temperature: a = 5.567 Å and c = 15.989 Å (Kumada et al., Materials Research Bulletin 35, 2397, 2000; COD 1526788). The relaxed volume is 10.0% larger. In the measured cell, the relaxed fractional coordinates put every atom within 0.14 Å of its measured place."], "notes_on_the_results": {"notes": ["Relaxed NaBiO₃: space group R-3, 10 atoms in the primitive cell, 15.74 Å³ per atom, 5.91 g/cm³", "Neighbours: Na has 6 O (3 at 2.42 and 3 at 2.70 Å) [NaO₆ octahedron, uneven bonds, angles 67 to 102°]. Bi has 6 O (3 at 2.14 and 3 at 2.18 Å) [BiO₆ octahedron, angles 80 to 98°]. O has 2 Bi at 2.14 and 2.18 Å (100° apart) and 2 Na at 2.42 and 2.70 Å. The shortest Bi–Bi distance is 3.31 Å, Na–Bi 3.43 Å and Na–Na 3.45 Å.", "Formation energy: −1.036 eV per atom, from bcc Na (space group Im-3m), rhombohedral Bi (space group R-3m) and O₂ molecules.", "Magnetism: no moments survive from a start with parallel spins.", "Band gap (revPBE): 1.14 eV, indirect, from a point near k = (0.56, −0.39, 0.44) to Γ. The least direct gap is 1.25 eV, at Γ. Here k is in the reciprocal axes of the conventional cell."]}, "run_times": {"this_calculation": ["revPBE single point, 2 runs (10 atoms): 7 s (4×4×4 k-mesh, spin-polarised) and 7 s (245 k-points) on 4 vCPUs (Intel Xeon).", "revPBE relaxation (10 atoms, 4×4×4 k-mesh, 7 steps): 7 s on 4 vCPUs (Intel Xeon).", "revPBE single point with band energies, 2 runs (10 atoms, 4×4×4 k-mesh): 8 s (bands at 89 k-points) and 12 s (bands at 41 k-points) on 4 vCPUs (Intel Xeon).", "Together these used 2.7 vCPU-minutes."]}}